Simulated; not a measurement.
{"formula": "Sc4Co3In", "space_group": "P4/mmm", "property": "relaxed structure and formation energy", "method": {"name": "r²SCAN", "program": "dft", "known_error": "On magnetic metals in our tests, it missed measured formation enthalpies by 0.08 eV per atom and volumes by 2% on average. Its competing phases and elements may have used one too. Put on one zero, their energies agreed within 0.13 meV per atom in nine of ten, but about one magnetic run in fifty ended in another state."}, "notes": ["The hull is built from a list of measured and predicted phases of these elements, in the same method. Most of those were relaxed by a learned potential and then loosely by DFT, which in a few left the potential's cell as it was.", "In our tests the cohesive energies of 22 transition metals missed by 0.4 eV per atom on average, and a compound carries its elements' errors in proportion.", "The states at the Fermi level are averaged over about 0.1 eV.", "A label such as Sc1 counts that element's sites, in the structure's order.", "The formation energy is relative to hcp Sc (ferromagnetic in r²SCAN, unlike the real metal; the moments lower that metal by about 40 meV per Sc atom), ferromagnetic fcc Co (lower in r²SCAN than its usual form) and tetragonal In.", "Our list of phases has no other structure of this formula, so none was compared.", "r²SCAN puts the magnetic metals Cr, Fe and Co too low in energy beside many of their compounds, so one that has been made can seem unstable, most of all where that element is among its competing phases. In our tests, the formation energies of CoSb, Co₂P, Zr₂Co, HfCo₂, FeGe, FeSi and Cr₃Si lay about 0.1 to 0.2 eV per atom above measured ones, but those of Pt's alloys with Cr or Fe (CrPt₃, FePt, FePt₃ and Fe₃Pt) lay about as far below.", "r²SCAN can give a metal moments that are too large, or that the real one lacks, and can choose the wrong order."], "values": {"formation_energy_eV_per_atom": -0.384, "energy_above_hull_meV_per_atom": 1, "cohesive_energy_eV_per_atom": 4.47, "band_gap_eV": 0.0, "states_at_fermi_level_per_eV_per_atom": 0.29, "unenhanced_sommerfeld_coefficient_mJ_per_K2_per_mol_of_atoms": 0.68, "density_g_per_cm3": 5.64, "volume_Å3_per_atom": 17.35, "magnetic_order": "ferromagnetic", "kind_of_order_is_decided_in_this_method": true, "net_moment_μB_per_formula_unit": 1.42, "dimensions_of_bonding": 3, "is_polar": false, "nearest_neighbours_Å": {"Sc–Co": 2.68, "Sc–In": 3.12}, "neighbours": {"Sc1": "8 Co (4 at 2.75 and 4 at 2.79 Å) and 6 Sc (1 at 3.08, 1 at 3.11 and 4 at 3.20 Å)", "Sc2": "4 Co at 2.68 Å, 5 Sc (1 at 3.08 and 4 at 3.20 Å) and 4 In at 3.12 Å", "Co1": "8 Sc at 2.75 Å and 6 Co (2 at 3.19 and 4 at 3.20 Å)", "Co2": "8 Sc (4 at 2.68 and 4 at 2.79 Å) and 5 Co (1 at 3.19 and 4 at 3.20 Å)", "In": "8 Sc at 3.12 Å and 4 In at 3.20 Å"}, "shortest_distances_of_other_pairs_Å": {"Co–In": 3.59}, "lowest_mixture_of_other_formulas": [{"formula": "Sc3Co2In", "space_group": "P4/mmm", "share_of_atoms": 0.75, "formation_energy_eV_per_atom": -0.415, "structure_is_from": "OQMD"}, {"formula": "ScCo", "space_group": "Pm-3m", "share_of_atoms": 0.25, "formation_energy_eV_per_atom": -0.295, "structure_is_from": "the Materials Project"}], "energy_above_that_mixture_meV_per_atom": 1}, "structure": {"cell": {"a": 3.199, "c": 13.564}, "sites": [["Sc", "2g", 0, 0, 0.1147], ["Sc", "2g", 0, 0, 0.3414], ["Co", "1c", 0.5, 0.5, 0], ["Co", "2h", 0.5, 0.5, 0.2353], ["In", "1d", 0.5, 0.5, 0.5]], "relaxed_in": "r²SCAN", "before_relaxation": {"source": "a guess, made by putting other elements into another crystal's structure, and relaxing or resizing it with learned potentials", "space_group": "P4/mmm", "cell": {"a": 3.195, "c": 13.557}, "sites": [["Sc", "2g", 0, 0, 0.1141], ["Sc", "2g", 0, 0, 0.3422], ["Co", "1c", 0.5, 0.5, 0], ["Co", "2h", 0.5, 0.5, 0.2337], ["In", "1d", 0.5, 0.5, 0.5]]}}, "notes_on_the_results": {"notes": ["DFT reaches this structure both by itself and after a learned potential has taken the relaxation's first steps. No distortion of lower symmetry was looked for, except any that an order of spins or orbitals brings, so the crystal may be unstable against one.", "The relaxed crystal is itself among the listed phases, one built by analogy with a form of Sc₄Co₃Ru.", "Its electrons could fill whole bands, but these overlap the next by at least 1.82 eV."]}, "run_times": {"relaxation_and_ground_state": ["The learned potential PET-OMat, first guess at the structure, which DFT may not use (8 atoms): 8 s on 4 vCPUs (AMD EPYC).", "r²SCAN single point, 5 runs (spin-polarised): from 13 s (8 atoms, 64 k-points) to 4.1 min (16 atoms, 144 k-points, light settings) on 4 vCPUs (AMD EPYC), summing to 7.5 min.", "r²SCAN relaxation, 4 runs (spin-polarised): from 18 s (8 atoms, 288 k-points, 7 steps) to 46 s (16 atoms, 312 k-points, 4 steps) on 16 vCPUs (AMD EPYC), summing to 1.9 min.", "r²SCAN relaxation (8 atoms, 98 k-points, spin-polarised, 4 steps): 18 s on 4 vCPUs (AMD EPYC).", "r²SCAN single point, 10 runs: from 9 s (8 atoms, 288 k-points, light settings) to 37 s (16 atoms, 144 k-points, spin-polarised, light settings) on 4 vCPUs (AMD EPYC), summing to 3.7 min.", "r²SCAN single point, 7 runs (spin-polarised): from 10 s (16 atoms, 144 k-points, light settings) to 42 s (32 atoms, 108 k-points, light settings) on 16 vCPUs (AMD EPYC), summing to 2.7 min.", "r²SCAN single point with band energies (8 atoms, 676 k-points, bands at 169 k-points, spin-polarised): 22 s on 16 vCPUs (AMD EPYC).", "Together these used 2.1 vCPU-hours."]}}